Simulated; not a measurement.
{"formula": "Gd2SCl4", "space_group": "C2/c", "property": "Mössbauer parameters", "of": {"nucleus": "155Gd"}, "method": {"name": "r²SCAN", "program": "dft", "known_error": "In our tests its isomer shifts missed 17 measured ones by 0.02 mm/s on average, of a range of 0.7."}, "notes": ["The parameters are for atoms at rest. Velocities are for the γ ray of 86.5 keV. The coupling is eQVzz, for the ground level's tabulated quadrupole moment Q of +1270 mb (Stone, IAEA, INDC(NDS)-0833, 2021).", "The isomer shift is against a source in SmPd₃, from the density at the nucleus by a straight line that is fitted to the measured shifts of 17 sites. Thirteen of those sites are in closely related silicides, and none is in an oxide. In our tests on three metals, Vzz was 0.4 to 1.6 times the measured one.", "Spin–orbit coupling is left out, which can move the gradients at and beside Gd. In our tests it moved some heavy elements' by next to nothing, and Bi's in Bi₂Se₃ by over half.", "The gradients are those of the magnetic state, whose order, uneven filling of the orbitals or slight distortion can give a site a gradient or an asymmetry that the structure's symmetry forbids.", "Where the asymmetry is near 1, the signs and Vzz's axis say little.", "The remaining notes are on the crystal's structure and ground state.", "The gap of a halide in r²SCAN is typically 25 to 35% too narrow, by our tests.", "r²SCAN can choose the wrong magnetic order, or give one to a crystal that really has none."], "caution": "The crystal's structure or ground state is in some doubt; see the notes after the results.", "values": {"sites": {"Gd": {"isomer_shift_mm_per_s": 0.6, "quadrupole_coupling_mm_per_s": 4.5, "Vzz_1e21_V_per_m2": 10.2, "asymmetry": 0.82, "Vzz_axis": "at 48° to its shortest bond (to Cl)"}}}, "structure": {"cell": {"a": 15.255, "b": 6.374, "c": 6.949, "beta": 98.03}, "sites": [["Gd", "8f", 0.1076, 0.2055, 0.0777], ["S", "4e", 0, 0.9358, 0.25], ["Cl", "8f", 0.0899, 0.3992, 0.4222], ["Cl", "8f", 0.2191, 0.0809, 0.8192]], "relaxed_in": "r²SCAN", "starting_structure": "a calculated one from the Materials Project"}, "ground_state": {"method": "r²SCAN", "program": "dft", "energy_above_hull_meV_per_atom": 2, "magnetic_order": "antiferromagnetic", "kind_of_order_is_decided_in_this_method": false}, "notes_on_the_results": {"notes": ["No hyperfine field is given, since in our tests at Eu and Gd its contact part was 3 to 8 times the whole measured field.", "The remaining notes are on the crystal's structure and ground state.", "Learned potentials relaxed some other structures of this formula and put them higher, and DFT didn't calculate them, so one may still be lower.", "The magnetic order is undecided, since the lowest states are too close to rank with confidence."]}, "run_times": {"this_property": ["r²SCAN single point with electric field gradients (14 atoms, 120 k-points, spin-polarised): 67 s on 16 vCPUs (AMD EPYC)."]}}